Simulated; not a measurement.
{"formula": "Fr2KAgF6", "space_group": "Fm-3m", "property": "relaxed structure and formation energy", "method": {"name": "r²SCAN", "program": "dft", "known_error": "On oxides and halides in our tests, it missed measured formation enthalpies by 0.07 eV per atom and volumes by 1% on average."}, "notes": ["A learned potential took the relaxation's first steps, and DFT finished it. No distortion of lower symmetry was looked for, except any that an order of spins or orbitals brings, so the crystal may be unstable against one.", "The values with spin–orbit coupling rest on a further run, with no atom moved and the spins started along c. All the others leave it out.", "The hull is built from a list of measured and predicted phases of these elements, in the same method. Most of those were relaxed by a learned potential and then loosely by DFT, which in a few left the potential's cell as it was.", "The formation energy is relative to bcc Fr (a calculated form, as the solid has never been made), bcc K, fcc Ag and F₂ molecules.", "Our list of phases has no other structure of this formula, so none was compared.", "Nearly all the compounds of Fr from which the hull is built are copies of like elements' compounds, so a missing competing phase is likelier than usual.", "Francium has no stable isotope, so this crystal is radioactive.", "Its gap is called direct or indirect in the zone of the magnetic cell, which is twice as large as the crystal's primitive cell and folds its bands.", "r²SCAN can choose the wrong magnetic order, or give one to a crystal that really has none."], "caution": "Some of these results are doubtful; see the notes after them.", "structure": {"cell": {"a": 9.295}, "sites": [["Fr", "8c", 0.25, 0.25, 0.25], ["K", "4a", 0, 0, 0], ["Ag", "4b", 0.5, 0.5, 0.5], ["F", "24e", 0.2758, 0, 0]], "relaxed_in": "r²SCAN", "before_relaxation": {"source": "a guess, made by putting other elements into another crystal's structure, with its cell estimated from like compounds, by learned potentials and a fit to DFT's volumes", "space_group": "Fm-3m", "cell": {"a": 9.396}, "sites": [["Fr", "8c", 0.25, 0.25, 0.25], ["K", "4a", 0, 0, 0], ["Ag", "4b", 0.5, 0.5, 0.5], ["F", "24e", 0.273, 0, 0]]}}, "values": {"formation_energy_eV_per_atom": -2.343, "energy_above_hull_meV_per_atom": 0, "band_gap_eV": 1.54, "gap_is_direct": true, "least_direct_gap_eV": 1.54, "density_g_per_cm3": 5.85, "volume_Å3_per_atom": 20.08, "magnetic_order": "antiferromagnetic", "kind_of_order_is_decided_in_this_method": true, "net_moment_μB_per_formula_unit": 0.0, "formation_energy_with_spin_orbit_eV_per_atom": -2.344, "band_gap_with_spin_orbit_eV": 1.52, "dimensions_of_bonding": 3, "is_polar": false, "nearest_neighbours_Å": {"Ag–F": 2.08, "K–F": 2.56, "Fr–F": 3.3}, "neighbours": {"Fr": "12 F at 3.30 Å [FrF₁₂ cuboctahedron]", "K": "6 F at 2.56 Å [KF₆ octahedron]", "Ag": "6 F at 2.08 Å [AgF₆ octahedron]", "F": "1 Ag at 2.08 Å, 1 K at 2.56 Å and 4 Fr at 3.30 Å"}, "lowest_mixture_of_other_formulas": [{"formula": "Fr3AgF6", "space_group": "P2_1/c", "share_of_atoms": 0.5, "formation_energy_eV_per_atom": -2.273, "structure_is_by_analogy": true}, {"formula": "FrAgF4", "space_group": "C2/c", "share_of_atoms": 0.3, "formation_energy_eV_per_atom": -1.901, "structure_is_by_analogy": true}, {"formula": "KF", "space_group": "Fm-3m", "share_of_atoms": 0.2, "formation_energy_eV_per_atom": -2.929, "structure_is_from": "the Materials Project"}], "energy_above_that_mixture_meV_per_atom": -50}, "notes_on_the_results": {"notes": ["The relaxed crystal is itself among the listed phases, one built by analogy with a form of Cs₂KAgF₆.", "Without a U, the gap in r²SCAN of a compound with moments on an open d shell can be several times too narrow."]}, "run_times": {"relaxation_and_ground_state": ["The learned potential PET-MAD, first guess at the structure, which DFT may not use (10 atoms): 10 s on 4 vCPUs (Intel Xeon).", "r²SCAN single point, 6 runs: from 7 s (10 atoms, 4×4×4 k-mesh, light settings) to 57 s (10 atoms, 6×6×6 k-mesh, spin-polarised) on 4 vCPUs (Intel Xeon), summing to 3.1 min.", "r²SCAN single point (20 atoms, 108 k-points, spin-polarised): 15 s on 16 vCPUs (AMD EPYC).", "r²SCAN relaxation (10 atoms, 4×4×4 k-mesh, spin-polarised, 6 steps): 32 s on 4 vCPUs (AMD EPYC).", "r²SCAN single point with band energies, 2 runs (20 atoms, 108 k-points, spin-polarised): 26 s (bands at 31 k-points) and 31 s (bands at 40 k-points) on 16 vCPUs (AMD EPYC).", "r²SCAN single point with band energies (20 atoms, 25 k-points, bands at 9 k-points, spin-polarised): 2.0 min on 4 vCPUs (Intel Xeon).", "r²SCAN+SOC single point with band energies (20 atoms, 25 k-points, bands at 9 k-points): 83 s on 16 vCPUs (AMD EPYC).", "Together these used 64 vCPU-minutes."]}}